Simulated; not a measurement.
{"formula": "HfAu", "space_group": "P4/nmm", "property": "surface energy and work function", "of": {"face": "(1 0 1)", "terminations": ["Hf, with Hf at 0.62 Å beneath it as cut", "Au, with Au at 0.75 Å beneath it as cut"]}, "method": {"name": "r²SCAN on a slab", "program": "dft", "known_error": "In our r²SCAN tests, work functions were 0.2 eV too low on average and up to 0.7 (37 faces of 16 crystals), and five elements' mean surface energies within 21% of measurement; compounds' are untested."}, "notes": ["The surface stress is rough: in our test on one face of a metal, it went from 0.8 to 1.9 N/m with the mesh and the thickness.", "The cut breaks 23.8 Hf–Au (2.85 to 3.30 Å), 15.9 Hf–Hf (3.10 to 3.49 Å) and 7.9 Au–Au (2.95 Å) bonds per nm², for the two new faces together.", "The slab's two sides differ, so its energy and stress are their means, and any pair of numbers is in the order of the terminations.", "The slab is bare and stoichiometric. A learned potential (PET-OMat) chose its cut and starting positions, from which r²SCAN relaxed it, with its middle held. A reconstruction may have been missed, and no other thickness was tried.", "The values leave out spin–orbit coupling."], "values": {"mean_surface_energy_J_per_m2": 1.98, "work_function_eV": [3.7, 4.44], "mean_tensile_surface_stress_averaged_over_directions_N_per_m": 2.0, "outer_atoms_move_out_from_slab_middle_A": [{"Hf": -0.2}, {"Au": -0.13}]}, "structure": {"origin_choice": 2, "cell": {"a": 3.491, "c": 6.33}, "sites": [["Hf", "2c", 0.25, 0.25, 0.1485], ["Au", "2c", 0.25, 0.25, 0.6278]], "relaxed_in": "r²SCAN", "starting_structure": "a calculated one from the Materials Project", "slab": {"atoms": 20, "thickness_A": 15.3, "surface_cell": {"a": 3.49, "b": 7.23, "gamma": 90.0}}}, "ground_state": {"method": "r²SCAN", "program": "dft", "energy_above_hull_meV_per_atom": 0, "magnetic_order": "none"}, "notes_on_the_results": {"notes": ["Another cut of this face gives 2.07 J/m², as the mean of its two sides."]}, "run_times": {"this_property": ["The learned potential PET-OMat, first guess at the structure, which DFT may not use (4 atoms): 8 s on 4 vCPUs (Intel Xeon).", "The learned potential PET-OMat, screening and relaxations of candidate slabs, 3 runs (at most 112 atoms): from 23 s (1 face) to 2.0 min (14 faces) on 16 vCPUs (AMD EPYC), summing to 2.8 min.", "r²SCAN relaxation in a fixed cell (8 atoms, 121 k-points, cell with vacuum, 5 steps): 21 s on 4 vCPUs (AMD EPYC 9R45).", "r²SCAN relaxation in a fixed cell (20 atoms, 55 k-points, cell with vacuum, 6 steps): 50 s on 16 vCPUs (AMD EPYC).", "r²SCAN single point, 3 runs: from 14 s (8 atoms, 256 k-points, cell with vacuum) to 40 s (4 atoms, 2,816 k-points) on 4 vCPUs (Intel Xeon), summing to 73 s.", "r²SCAN single point (20 atoms, 128 k-points, cell with vacuum): 1.7 min on 16 vCPUs (Intel Xeon).", "r²SCAN relaxation in a fixed cell, 3 runs (cell with vacuum): from 86 s (20 atoms, 66 k-points, 5 steps) to 5.3 min (40 atoms, 33 k-points, 6 steps) on 16 vCPUs (Intel Xeon), summing to 10 min.", "r²SCAN single point, 3 runs (cell with vacuum): from 29 s (20 atoms, 144 k-points) to 5.0 min (40 atoms, 64 k-points) on 16 vCPUs, summing to 10 min.", "r²SCAN single point, 3 runs: from 61 s (4 atoms, 2,736 k-points) to 2.7 min (8 atoms, 1,408 k-points) on 4 vCPUs (Intel Xeon), summing to 5.6 min.", "Together these used 7.3 vCPU-hours.", "These runs were for 5 cuts of its faces together."]}}